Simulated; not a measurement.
{"formula": "LaMg2", "space_group": "P6_3/mmc", "property": "electric field gradients and quadrupole couplings", "method": {"name": "r²SCAN", "program": "dft", "known_error": "In our tests on 74 crystals, 83 quadrupole couplings of various elements lay typically 10% from the measured ones, and within 25% four times in five, though small ones can be far off."}, "notes": ["The gradients are for atoms at rest. Vzz is the tensor's principal value of largest size. A coupling is the size of eQVzz/h, for the isotope's tabulated quadrupole moment Q (Stone, IAEA, INDC(NDS)-0833, 2021). A site's number counts its element's sites in the structure's order.", "The remaining notes are on the crystal's structure and ground state.", "A real form can lie above another if it is made at high pressure or temperature. DFT can also misrank two forms, as r²SCAN puts rutile above anatase, and hcp Co above bcc."], "caution": "Some of these results are doubtful; see the notes after them.", "values": {"sites": {"La": {"Vzz_1e21_V_per_m2": 3.67, "asymmetry": 0.0, "Vzz_axis": "along c (towards a neighbouring La)", "isotope": "139La", "quadrupole_coupling_size_MHz": 18.3, "highest_NQR_line_MHz": 3.91}, "Mg1": {"Vzz_1e21_V_per_m2": 0.39, "asymmetry": 0.0, "isotope": "25Mg", "quadrupole_coupling_size_MHz": 1.89, "highest_NQR_line_MHz": 0.567}, "Mg2": {"Vzz_1e21_V_per_m2": 0.8, "asymmetry": 0.47, "isotope": "25Mg", "quadrupole_coupling_size_MHz": 3.86, "highest_NQR_line_MHz": 1.11}}}, "structure": {"cell": {"a": 6.239, "c": 10.103}, "sites": [["La", "4f", "1/3", "2/3", 0.0708], ["Mg", "2a", 0, 0, 0], ["Mg", "6h", 0.8306, 0.6612, 0.25]], "relaxed_in": "r²SCAN", "starting_structure": "a calculated one from the Materials Project"}, "ground_state": {"method": "r²SCAN", "program": "dft", "energy_above_hull_meV_per_atom": 13, "magnetic_order": "none"}, "notes_on_the_results": {"notes": ["At Mg1 and Mg2, a coarser mesh of k-points may change the gradient by up to a quarter, or by 0.04 × 10²¹ V/m² where it is small.", "The remaining notes are on the crystal's structure and ground state.", "The crystal lies 13 meV per atom above another structure of this formula, a measured one (COD 2206344) in space group Fd-3m."]}, "run_times": {"this_property": ["r²SCAN single point with electric field gradients (12 atoms, 700 k-points): 10 s on 16 vCPUs (AMD EPYC).", "r²SCAN single point with electric field gradients (12 atoms, 320 k-points): 9 s on 4 vCPUs (AMD EPYC).", "Together these used 3.3 vCPU-minutes."]}}